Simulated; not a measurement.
{"formula": "CsNaAsCl6", "space_group": "P312", "property": "electric field gradients and quadrupole couplings", "method": {"name": "r²SCAN+rVV10", "program": "dft", "known_error": "In our tests on 74 crystals, none a known magnet or with a U, 83 quadrupole couplings lay typically 10% from the measured ones, but small ones can be far off, and in four salts with nearly degenerate d orbitals Fe's Mössbauer splittings were mostly 1.6 to 3 times too large."}, "notes": ["The gradients are for atoms at rest. Vzz is the tensor's principal value of largest size. A coupling is the size of eQVzz/h, for the isotope's tabulated quadrupole moment Q (Stone, IAEA, INDC(NDS)-0833, 2021).", "The gradients are those of the magnetic state, whose order, uneven filling of the orbitals or slight distortion can give a site a gradient or an asymmetry that the structure's symmetry forbids. Where it makes a site's atoms differ, the largest is given. An NQR line leaves out the hyperfine field of that order, which would split it.", "The remaining notes are on the crystal's structure and ground state.", "r²SCAN+rVV10 can choose the wrong magnetic order, or give one to a crystal that really has none."], "caution": "The crystal's structure or ground state is in some doubt; see the notes after the results.", "structure": {"cell": {"a": 6.75, "c": 7.49}, "sites": [["Cs", "1a", 0, 0, 0], ["Na", "1d", "1/3", "2/3", 0.5], ["As", "1f", "2/3", "1/3", 0.5], ["Cl", "6l", 0.3853, 0.0405, 0.6856]], "relaxed_in": "r²SCAN+rVV10", "starting_structure": "a calculated one from the Alexandria database"}, "values": {"sites": {"Cs": {"Vzz_1e21_V_per_m2": -5.87, "asymmetry": 0.0, "isotope": "133Cs", "quadrupole_coupling_size_MHz": 0.487, "highest_NQR_line_MHz": 0.104}, "Na": {"Vzz_1e21_V_per_m2": 0.43, "asymmetry": 0.0, "isotope": "23Na", "quadrupole_coupling_size_MHz": 1.07, "highest_NQR_line_MHz": 0.537}, "As": {"Vzz_1e21_V_per_m2": -0.072, "asymmetry": 0.0, "isotope": "75As", "quadrupole_coupling_size_MHz": 0.54, "highest_NQR_line_MHz": 0.27}, "Cl": {"Vzz_1e21_V_per_m2": 21.7, "asymmetry": 0.1, "Vzz_axis": "towards a neighbouring As", "isotope": "35Cl", "quadrupole_coupling_size_MHz": 43.0, "highest_NQR_line_MHz": 21.5}}}, "ground_state": {"method": "r²SCAN+rVV10", "program": "dft", "energy_above_hull_meV_per_atom": 105, "magnetic_order": "antiferromagnetic", "kind_of_order_is_decided_in_this_method": false}, "notes_on_the_results": {"notes": ["Among the atoms of Cl, Vzz lies along 6 different directions.", "By Löwdin's projections, Cl's p orbital along the axis of Vzz holds 1.53 electrons, and the two across it 1.94 each on average. These counts move charge from anions to cations, so they compare only between sites with like neighbours, and to about 0.03 electron. In our tests such counts followed large changes of a gradient, but not always those of about 10%.", "The remaining notes are on the crystal's structure and ground state.", "The magnetic order is undecided, since the lowest states are too close to rank with confidence.", "The gap depends on the order: in r²SCAN+rVV10 and on the same k-points, another state, with a net moment of 1.0 μB per formula unit, has a gap that is 0.19 eV narrower.", "In r²SCAN+rVV10, a gap as narrow as this crystal's is often half the real one, or less."]}, "run_times": {"this_property": ["r²SCAN+rVV10 single point with electric field gradients (18 atoms, 75 k-points, spin-polarised): 46 s on 16 vCPUs (Intel Xeon).", "r²SCAN+rVV10 single point (18 atoms, 75 k-points, spin-polarised): 68 s on 16 vCPUs (Intel Xeon).", "Together these used 30 vCPU-minutes."]}}